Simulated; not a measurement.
{"material": "amorphous SiO₂/largely crystalline HfO₂ with an oxide layer of 50% La and 50% Sr", "family": "dipole layers between amorphous silica and largely crystalline hafnia", "design": {"dopant": "La", "codopant": "Sr", "share": 50}, "added_cations_1e14_per_cm2": {"La": 3.63, "Sr": 3.63}, "method": "Learned potentials made this structure. NEP89 quenched the two films, and PET-MAD relaxed them, and then, with every mass set to 25 u, melted the middle of the stack at 5000 K, held it at 3200 K for 4.5 ps, cooled it to 1400 K in 9 ps and then to 100 K, and relaxed it. r²SCAN at 500 eV (PAW, Γ point, dipole correction) then relaxed it for up to 12 steps, towards 0.12 eV/Å. Atoms tagged 0 stayed where the potentials put them, and those tagged 2 moved as one body. The undoped stacks' and crystalline oxides' values were calculated beforehand in the DFT code, with the same PAW files. A threshold shift is the vacuum step of a blank, which is the same stack with a layer of HfO₂, less this stack's.", "check_against_measurements": "This method missed its check: for six elements, differences between mean shifts were 0.32 V off, where 0.25 was allowed and predicting no change gives 0.44. That supports a large change's direction, and not its size. The other quantities are unchecked. Measured with Sr alone, in other stacks: the most negative of five caps of unknown dose (Kirsch et al., Applied Physics Letters, 2008), whose shifts were 0.25 to 0.6 V in size (Sivasubramani et al., VLSI Symposium 2007).", "limits": "There is no silicon channel, gate metal or fixed charge, and the layer was put at the interface by hand. The potentials have no explicit long-range electrostatics. PET-MAD's energies favour large dipoles more than r²SCAN's do, so it probably exaggerates differences between layers. The slab's free faces can set its gap. The melt's height is fixed by an assumed volume for each oxide, which the added thickness mostly repeats.", "note": "This is one small glass. Its step scatters from glass to glass by 0.6 to 1.2 V, depending on the layer, so only the mean of many is a prediction. A state's shares are as the DFT code divides it among the atoms, and another division would give other shares.", "zero_of_the_shifts": "The blank only adds HfO₂ to HfO₂, which should shift nothing, yet its vacuum step lies 0.26 ± 0.05 V from that of the stack with no layer, for an unknown cause. So the zero of these shifts is unsure by about that much, and those from the blank were mostly more negative than the measured ones.", "threshold_shift_of_all_cells_V": {"mean": -0.976, "standard_error": 0.083, "cells": 127, "mean_from_the_stack_with_no_layer": -0.716}, "r2SCAN": {"vacuum_step_hafnia_less_silica_eV": -0.888, "slab_gap_eV": 4.29, "highest_filled_state_shares": {"O": 0.95, "Si": 0.0, "Hf": 0.05, "Sr": 0.0, "La": 0.0}, "lowest_empty_state_shares": {"O": 0.57, "Si": 0.05, "Hf": 0.04, "Sr": 0.12, "La": 0.22}, "threshold_shift_V": -0.632, "largest_force_left_eV_per_angstrom": 0.05, "dopants": {"La": {"effective_coordination_number": 5.54, "oxygen_bond_angstrom": 2.426, "share_of_its_oxygens_on_Si": 0.45, "share_of_its_oxygens_on_Hf": 0.6}, "Sr": {"effective_coordination_number": 4.5, "oxygen_bond_angstrom": 2.457, "share_of_its_oxygens_on_Si": 0.79, "share_of_its_oxygens_on_Hf": 0.21}}, "Si_O_Si_bridges": 42, "oxygens_on_one_Si": 12, "O_O_bonds": 0}, "structure_from_the_learned_potentials": {"cell_angstrom": [10.5, 10.5, 29.0], "elements": "O Si O Si O O O Si O O Si Si O O Si Si O Si O Si O O O O O O Si O O Si Si O Si O O O O O O O O O Si O Si Si Si Si O O O O O O O O Si Si O O O O Si Si O O Si O O O O Si O O Hf O Hf O O O O O O O Hf Hf O Hf O O O O O O O O O O O Hf O Hf O O O Hf Hf O Hf O Hf O O O O Hf O O O O O Hf Hf Hf O Hf O Hf O O O O O Hf Hf O Hf Hf Hf O Hf O Hf O Sr La O O Sr O La Sr O Sr O O O La O La O O", "tags": "100110101110011100010110001110011100100000011001011110001000101100111110121121111111111222122111222222212111222122212121222111112221211222211122111111111111111111", "positions_angstrom": [[4.32, 0.702, 10.941], [8.084, 5.656, 6.459], [2.458, 1.23, 7.656], [1.173, 0.674, 12.255], [4.046, 6.16, 9.834], [4.621, 7.228, 5.364], [2.327, 2.841, 9.735], [8.967, 0.831, 7.044], [2.26, 6.547, 14.589], [6.738, 8.519, 10.678], [2.703, 3.178, 11.238], [7.81, 8.662, 6.661], [7.625, 8.585, 8.294], [8.401, 6.476, 10.527], [2.936, 6.116, 11.041], [6.935, 9.566, 9.397], [8.011, 5.58, 8.088], [2.859, 3.557, 5.627], [8.404, 7.239, 6.133], [5.693, 8.903, 14.875], [5.014, 1.647, 7.102], [8.381, 7.97, 12.681], [8.401, 5.805, 14.42], [6.356, 9.006, 6.029], [0.539, 3.223, 7.824], [4.599, 8.04, 7.828], [5.234, 1.958, 11.004], [9.412, 4.188, 9.914], [4.75, 5.476, 14.435], [5.016, 5.669, 5.779], [3.93, 6.607, 8.254], [7.732, 0.275, 10.01], [1.209, 7.381, 9.055], [2.266, 4.723, 11.517], [9.648, 1.973, 6.095], [4.716, 5.544, 7.356], [0.349, 0.544, 10.774], [10.43, 6.488, 8.812], [6.643, 5.344, 5.694], [5.637, 10.237, 8.618], [2.336, 6.854, 8.012], [2.965, 3.714, 7.238], [6.07, 1.26, 8.249], [6.362, 1.872, 12.255], [3.764, 6.639, 13.993], [10.417, 3.417, 6.305], [4.815, 8.59, 6.299], [8.272, 7.959, 11.078], [9.85, 0.458, 8.338], [9.452, 8.88, 10.425], [5.975, 10.149, 13.812], [0.233, 0.682, 13.585], [1.787, 7.157, 10.584], [3.967, 4.629, 5.032], [7.546, 1.38, 7.602], [0.984, 8.976, 8.904], [5.972, 1.332, 13.784], [3.644, 0.997, 6.514], [3.87, 9.921, 6.084], [9.304, 4.615, 6.075], [4.306, 3.243, 11.458], [1.226, 3.705, 5.323], [9.102, 5.606, 9.325], [8.383, 7.404, 14.209], [8.76, 9.914, 6.256], [3.258, 1.998, 5.267], [10.354, 9.974, 9.583], [4.502, 1.722, 14.345], [5.987, 2.283, 9.569], [3.68, 6.739, 12.328], [2.154, 9.909, 12.436], [2.073, 2.758, 8.19], [10.307, 5.069, 18.244], [3.257, 9.166, 22.147], [8.507, 3.834, 18.562], [8.544, 7.806, 20.285], [1.504, 8.052, 22.432], [1.51, 7.79, 20.249], [3.208, 5.009, 18.258], [3.318, 2.452, 18.322], [3.488, 10.356, 18.166], [5.023, 5.337, 20.019], [4.995, 2.55, 20.283], [1.248, 3.394, 16.394], [3.273, 1.125, 19.837], [3.196, 6.438, 19.805], [1.46, 0.01, 19.758], [10.255, 0.138, 23.535], [8.504, 4.236, 23.961], [5.002, 4.236, 23.968], [3.229, 7.833, 18.274], [8.506, 1.43, 23.91], [1.507, 9.49, 23.959], [5.002, 7.808, 20.253], [4.932, 3.548, 16.539], [8.513, 5.306, 19.996], [10.254, 9.166, 22.146], [8.503, 9.488, 23.961], [5.004, 6.679, 23.911], [3.256, 5.386, 23.537], [10.252, 1.389, 21.95], [3.257, 0.135, 23.538], [1.502, 6.68, 23.904], [8.478, 2.534, 20.244], [1.5, 1.432, 23.907], [10.207, 1.124, 19.837], [10.32, 6.469, 19.808], [8.487, 10.467, 20.183], [6.755, 0.136, 23.537], [3.257, 3.916, 22.146], [8.503, 2.8, 22.435], [5.04, 10.487, 20.076], [6.751, 3.917, 22.147], [3.256, 1.389, 21.955], [5.005, 9.487, 23.964], [1.546, 3.786, 18.554], [6.749, 6.64, 21.955], [1.498, 5.255, 20.061], [6.752, 9.168, 22.145], [1.531, 2.512, 20.257], [10.254, 6.638, 21.951], [8.503, 8.051, 22.435], [6.753, 5.385, 23.539], [1.587, 9.126, 18.273], [6.982, 7.94, 14.889], [8.48, 9.1, 18.689], [4.38, 8.17, 14.189], [5.048, 9.004, 18.586], [1.507, 4.238, 23.961], [3.256, 6.639, 21.953], [5.008, 1.43, 23.913], [6.672, 2.464, 18.306], [8.506, 6.677, 23.905], [4.962, 3.882, 18.6], [6.78, 6.399, 19.798], [10.256, 3.914, 22.146], [5.004, 8.049, 22.436], [1.506, 2.8, 22.433], [10.256, 5.386, 23.534], [10.28, 7.894, 18.264], [6.751, 1.155, 19.869], [6.82, 7.794, 18.329], [5.004, 2.799, 22.438], [6.753, 1.391, 21.953], [4.375, 9.112, 11.71], [10.171, 1.698, 16.202], [1.883, 2.194, 12.228], [6.777, 10.317, 18.24], [8.671, 2.23, 10.744], [5.234, 9.341, 16.333], [1.238, 8.922, 14.409], [3.13, 3.68, 14.856], [9.86, 0.008, 18.04], [10.437, 5.655, 15.925], [1.417, 9.807, 16.402], [8.765, 3.62, 16.499], [6.771, 5.005, 18.114], [6.798, 4.402, 15.485], [7.008, 1.921, 14.878], [5.061, 1.234, 16.687], [9.709, 7.951, 14.955], [10.254, 2.519, 18.393]]}, "structure_after_r2SCAN": {"cell_angstrom": [10.5, 10.5, 29.0], "elements": "O Si O Si O O O Si O O Si Si O O Si Si O Si O Si O O O O O O Si O O Si Si O Si O O O O O O O O O Si O Si Si Si Si O O O O O O O O Si Si O O O O Si Si O O Si O O O O Si O O Hf O Hf O O O O O O O Hf Hf O Hf O O O O O O O O O O O Hf O Hf O O O Hf Hf O Hf O Hf O O O O Hf O O O O O Hf Hf Hf O Hf O Hf O O O O O Hf Hf O Hf Hf Hf O Hf O Hf O Sr La O O Sr O La Sr O Sr O O O La O La O O", "tags": "100110101110011100010110001110011100100000011001011110001000101100111110121121111111111222122111222222212111222122212121222111112221211222211122111111111111111111", "positions_angstrom": [[4.264, 0.809, 10.855], [8.084, 5.656, 6.459], [2.458, 1.23, 7.656], [1.218, 0.728, 12.22], [4.047, 6.143, 9.818], [4.621, 7.228, 5.364], [2.334, 2.932, 9.725], [8.967, 0.831, 7.044], [2.443, 6.616, 14.54], [6.752, 8.534, 10.661], [2.745, 3.238, 11.223], [7.81, 8.662, 6.661], [7.625, 8.585, 8.294], [8.412, 6.505, 10.52], [2.959, 6.167, 11.036], [6.943, 9.577, 9.385], [8.011, 5.58, 8.088], [2.859, 3.557, 5.627], [8.404, 7.239, 6.133], [5.877, 8.966, 14.769], [5.014, 1.647, 7.102], [8.468, 8.09, 12.627], [8.58, 5.871, 14.2], [6.356, 9.006, 6.029], [0.539, 3.223, 7.824], [4.599, 8.04, 7.828], [5.238, 2.019, 10.94], [9.418, 4.204, 9.915], [4.935, 5.546, 14.22], [5.016, 5.669, 5.779], [3.93, 6.607, 8.254], [7.706, 0.304, 9.997], [1.206, 7.382, 9.049], [2.325, 4.775, 11.581], [9.648, 1.973, 6.095], [4.716, 5.544, 7.356], [0.385, 0.573, 10.749], [10.43, 6.488, 8.812], [6.643, 5.344, 5.694], [5.637, 10.237, 8.618], [2.336, 6.854, 8.012], [2.965, 3.714, 7.238], [6.07, 1.26, 8.249], [6.405, 1.894, 12.13], [3.925, 6.718, 13.899], [10.417, 3.417, 6.305], [4.815, 8.59, 6.299], [8.294, 7.996, 11.046], [9.85, 0.458, 8.338], [9.451, 8.923, 10.377], [6.178, 10.169, 13.664], [0.3, 0.756, 13.559], [1.773, 7.156, 10.575], [3.967, 4.629, 5.032], [7.546, 1.38, 7.602], [0.984, 8.976, 8.904], [6.09, 1.344, 13.661], [3.644, 0.997, 6.514], [3.87, 9.921, 6.084], [9.304, 4.615, 6.075], [4.35, 3.318, 11.429], [1.226, 3.705, 5.323], [9.102, 5.62, 9.326], [8.534, 7.472, 14.122], [8.76, 9.914, 6.256], [3.258, 1.998, 5.267], [10.382, 9.994, 9.571], [4.605, 1.665, 14.217], [5.987, 2.331, 9.512], [3.725, 6.876, 12.255], [2.205, 9.968, 12.38], [2.073, 2.758, 8.19], [10.556, 5.283, 17.984], [3.508, 9.36, 21.928], [8.768, 4.012, 18.327], [8.78, 7.98, 20.077], [1.756, 8.246, 22.214], [1.783, 7.984, 20.025], [3.468, 5.18, 18.062], [3.566, 2.615, 18.116], [3.701, 10.503, 18.011], [5.282, 5.516, 19.814], [5.243, 2.745, 20.069], [1.514, 3.519, 16.186], [3.494, 1.313, 19.643], [3.455, 6.599, 19.598], [1.659, 0.209, 19.539], [10.507, 0.333, 23.316], [8.755, 4.431, 23.743], [5.254, 4.43, 23.75], [3.503, 7.98, 18.064], [8.758, 1.625, 23.692], [1.758, 9.685, 23.74], [5.249, 7.984, 20.055], [5.126, 3.689, 16.328], [8.776, 5.485, 19.76], [10.506, 9.361, 21.927], [8.755, 9.683, 23.742], [5.256, 6.873, 23.693], [3.508, 5.58, 23.319], [10.503, 1.583, 21.732], [3.508, 0.33, 23.319], [1.753, 6.875, 23.685], [8.717, 2.724, 20.018], [1.752, 1.626, 23.689], [10.418, 1.322, 19.627], [10.557, 6.664, 19.578], [8.722, 10.642, 20.007], [7.006, 0.331, 23.319], [3.509, 4.111, 21.928], [8.754, 2.995, 22.217], [5.281, 10.689, 19.877], [7.002, 4.112, 21.929], [3.508, 1.584, 21.737], [5.257, 9.682, 23.746], [1.791, 3.967, 18.338], [7.001, 6.834, 21.737], [1.73, 5.448, 19.834], [7.004, 9.362, 21.927], [1.791, 2.707, 20.047], [10.506, 6.833, 21.732], [8.755, 8.246, 22.216], [7.005, 5.58, 23.321], [1.881, 9.274, 18.138], [7.142, 7.972, 14.844], [8.707, 9.294, 18.495], [4.556, 8.234, 14.106], [5.297, 9.178, 18.416], [1.759, 4.433, 23.742], [3.507, 6.834, 21.735], [5.26, 1.624, 23.695], [6.912, 2.646, 18.088], [8.757, 6.872, 23.686], [5.213, 4.064, 18.398], [7.039, 6.573, 19.586], [10.507, 4.109, 21.927], [5.256, 8.244, 22.218], [1.758, 2.995, 22.215], [10.507, 5.581, 23.316], [10.522, 8.151, 18.108], [6.995, 1.345, 19.664], [7.065, 7.979, 18.136], [5.255, 2.994, 22.219], [7.005, 1.586, 21.735], [4.442, 9.226, 11.66], [10.44, 1.759, 16.003], [1.933, 2.241, 12.204], [7.001, 10.502, 18.048], [8.688, 2.239, 10.739], [5.434, 9.474, 16.201], [1.403, 8.966, 14.368], [3.356, 3.732, 14.654], [9.966, 0.277, 17.808], [10.668, 5.611, 15.613], [1.589, 10.008, 16.276], [8.997, 3.744, 16.271], [7.014, 5.181, 17.891], [6.998, 4.495, 15.294], [7.123, 2.001, 14.707], [5.288, 1.376, 16.562], [9.871, 7.996, 14.856], [10.521, 2.733, 18.208]]}, "run_times": ["melt and quench of 2 cells with the learned potential PET-MAD, 64 runs (162 atoms): 2,197 to 5,242 s each on 4 vCPUs (AMD EPYC, Intel Xeon).", "r²SCAN relaxation, 128 runs (162 atoms): 117 to 1,333 s each on 16 vCPUs (AMD EPYC, Intel Xeon).", "HSE06 single point, 4 runs (162 atoms): 443 to 691 s each on 16 vCPUs (AMD EPYC)."]}